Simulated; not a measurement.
{"reaction": "[WO₂(C₂HO₄)(C₂H₂O₄)(OH)(H₂O)] + C₂H₂O₄ ⇌ [WO₂(C₂HO₄)₂(C₂H₂O₄)(H₂O)] + H₂O", "what": "Exchange of hydroxide, oxide or water for C₂H₂O₄, to give W(VI) with 3 × oxalate, at a net charge of 0", "ligand": {"name": "oxalate", "as_a_neutral_molecule": "C₂H₂O₄", "SMILES_without_its_movable_protons,_and_with_its_donors_numbered": "[O-:1]C(=[O:2])C([O-:3])=[O:4]"}, "about": "An equilibrium in water at 25 °C and infinite dilution, of the sort that decides what wet etches, cleans and polishes dissolve and keep in solution. A complex here has one central atom, and is given in its lowest form found, with whatever number of bound waters that has. Ions and ligands are crossed to fill series, so many of these species would really precipitate, polymerise or react further, or form too slowly to be seen, and none of that is considered.", "series": ["Exchange of hydroxide, oxide or water for C₂H₂O₄, to give M(VI) with 3 × oxalate, at a net charge of 0", "Exchange of hydroxide, oxide or water for L, with a charge of 0, to give W(VI) with 3 × L, at a net charge of 0", "Exchange of hydroxide, oxide or water for C₂H₂O₄, to give W(VI) with n × oxalate, at a net charge of 0", "Exchange of hydroxide, oxide or water for C₂H₂O₄, to give W(VI) with 3 × oxalate, at a net charge of q"], "method": {"solvent": "There are two models of the water, both inside a continuum. The fuller one gives each solute 12 explicit outer waters, beyond any that are bound to its centre. The other has no outer waters. The continuum has no hydrogen bonds, and hydrates small or highly charged ions too weakly, so without outer waters a reaction that neutralises charge is often too favourable by many powers of ten.", "structures": "The learned potential OrbMol-v2, with a cheap continuum and corrections from DFT, searched the number of bound waters, the donors, the protons' places, the shape and the conformation. The lowest forms were then relaxed in B3LYP-D4 by PySCF, in C-PCM water with SMD's radii, with def2-SVP on H to F, def2-TZVP on heavier atoms (less the main groups' f functions), and diffuse functions on N, chalcogens and halogens. They were ranked by their free energy in ωB97M-V, the main method, less 8 kJ/mol for each bound water, which is our estimate of its gain from outer waters. The lowest was given outer waters, as were any close second and any likely form with one or two more bound waters, which may last only among outer ones. The lowest of those was then taken, by that method and the potential's vibrations, or by DFT's own where those were in doubt. It's used in every method. The model with no outer waters uses the form from which that cluster was begun, which needn't be its own lowest. Except under its clusters, a species is described below as it is with no outer waters.", "outer_waters": "The learned potential searched about 250 arrangements of the outer waters on that form, and B3LYP-D4 relaxed the whole of the likeliest cluster in which the solute keeps its protons and ligands. Its vibrations are from one-sided differences of DFT's forces, less the potential's estimate of their anharmonic error. A solute X has the chemical potential of X(H₂O)₁₂, less that of (H₂O)₁₂ at a twelfth of the liquid's concentration. One minimum so stands for the liquid's many arrangements. Bound waters may come off as it relaxes, which leaves more than 12 outer ones, and those further ones are subtracted at water's own chemical potential. The solute's conformation isn't searched again among the waters, so it may keep an inner hydrogen bond that they would really open. A free ligand, or an ion with only water's ligands, usually has the mean of two or three independent searches. Any CCSD(T) value with outer waters is ωB97M-V's, plus what CCSD(T) changes in the reaction without them, in which each proton is for this counted as H₃O⁺ less H₂O. There is none if a species has another form among the waters.", "free_energies": "All methods share the terms for nuclear motion: a rigid rotor with B3LYP-D4's unscaled harmonic vibrations, from differences of its forces, with Grimme's free-rotor entropy for modes under about 100 cm⁻¹. Small imaginary wavenumbers, which waters' nearly free turns often give, count as real. The terms include the spin's multiplicity and the symmetry number, which for a complex and its clusters is that of its donors on the nearest ideal polyhedron, halved if it's chiral and its ligand isn't. A linear complex has the whole molecule's, if that is larger. Other forms, conformers and orbital degeneracy aren't counted. Solutes are at 1 mol/L, and water is the pure liquid.", "stand_ins": "So it searched again, with a closed-shell element standing in for the centre, for the outer waters of [WO₂(C₂HO₄)(C₂H₂O₄)(OH)(H₂O)], and for the outer waters of [WO₂(C₂HO₄)₂(C₂H₂O₄)(H₂O)]. DFT relaxed both results with the real element, and the second was taken if it was clearly lower or a new form.", "energies": "Final energies are single points by PySCF, in the def2-TZVPD basis with density fitting, in SMD's continuum of water at 25 °C, with SMD18's radii for Br and I and at least 2 Å for each metal. Elements past Kr have def2's scalar-relativistic core potentials, and there is no other relativity, no spin–orbit coupling and no counterpoise correction. The second continuum is C-PCM, with 1.2 times the van der Waals radii (1.32 Å for H, and at least 2.4 Å for metals) and no surface tensions. The values in a vacuum are on the same structures. There most ions with two or more negative charges don't bind their last electrons, which only the basis holds in.", "water": "With outer waters, a water molecule's chemical potential is the step from (H₂O)₁₂ to (H₂O)₁₃, by the means of about 16 searches of each. Without them, it's that of one molecule in the continuum, at 55.34 mol/L.", "properties": "Charges, spins and Wiberg's bond orders are of ωB97M-V's orbitals in SMD, in intrinsic atomic orbitals that are built on the free atoms' Hartree–Fock orbitals. The frontier levels are that calculation's too, where the lowest empty one is often a diffuse state, and the dipole is about the centre of mass.", "tests": "Of 464 species that were searched again with twice the starts, 13 came out over 14 kJ/mol lower with outer waters, which is 2.5 powers of ten in a constant, and 13 as much higher. The largest fall was 25 kJ/mol. Of 925 searches of outer waters on ions that had several, 1 ended over 25 kJ/mol above their middle one, or the lower of two. Such a stray is left out, but wouldn't be noticed in a complex with a ligand, which nearly always has only one. In 189 reactions with no outer waters, ωB97M-V/def2-QZVPPD was 2.9 kJ/mol from the main method on average (4.2% of their free energies' mean size). In 189 reactions with no outer waters, ωB97M-V by Psi4 was 0.9 kJ/mol from the main method on average (1.3% of their free energies' mean size).", "runs": "The runs below include those on rival forms, whose warnings needn't apply to the forms that are used."}, "results": [{"model": "with 12 outer waters", "equation": "[WO₂(C₂HO₄)(C₂H₂O₄)(OH)(H₂O)] + C₂H₂O₄ ⇌ [WO₂(C₂HO₄)₂(C₂H₂O₄)(H₂O)] + H₂O", "known_error": "We found too few measured constants of this sort to check it. As a rough guide, this is the check of our binding constants. Against 553 binding constants that were measured, or follow from measured constants, ωB97M-V's values with 12 outer waters were 2.5 powers of ten off on average (50% of their mean size), with a mean error of +1.8.", "scatter": "Independent searches of one solute's outer waters scatter by about 6 kJ/mol, which here is a standard deviation of about 1.5 in the value.", "log₁₀ K of exchange": {"ωB97M-V": -1.9, "PBE0-D3(BJ)": -1.6, "r²SCAN-D4": -3.3}, "agreement": "The 3 methods agree in sign, and span 1.7, or 89% of ωB97M-V's value. They share the structures and the model of the water, whose errors aren't in that spread."}, {"model": "with no outer waters", "equation": "[WO₂(C₂HO₄)(C₂H₂O₄)(OH)(H₂O)] + C₂H₂O₄ ⇌ [WO₂(C₂HO₄)₂(C₂H₂O₄)(H₂O)] + H₂O", "known_error": "We found too few measured constants of this sort to check it. As a rough guide, this is the check of our binding constants. Against 553 binding constants that were measured, or follow from measured constants, ωB97M-V's values with no outer waters were 9.3 powers of ten off on average (185% of their mean size), with a mean error of +9.3.", "log₁₀ K of exchange": {"ωB97M-V": -3.7, "PBE0-D3(BJ)": -3.9, "r²SCAN-D4": -4.7, "LC-ωPBE-D3(BJ)": -3.6}, "agreement": "The 4 methods agree in sign, and span 1.1, or 30% of ωB97M-V's value. They share the structures and the model of the water, whose errors aren't in that spread.", "in_another_continuum": {"ωB97M-V in C-PCM": -4.6}}], "free_energy's_parts_kJ_per_mol": {"ωB97M-V energy in a vacuum": 31.5, "ωB97M-V SMD solvation": -27.1, "B3LYP-D4 nuclear motion, with spin and symmetry": 16.5, "total with no outer waters": 20.9, "ωB97M-V change to the model with outer waters": -9.8, "total with 12 outer waters": 11.1}, "species": [{"species": "[WO₂(C₂HO₄)(C₂H₂O₄)(OH)(H₂O)]", "spin": "singlet", "coordination_number": 6, "shape": "distorted octahedral", "opposite_each_other": ["H₂O and O", "O and carboxyl O of C₂H₂O₄", "OH and carboxyl O of C₂HO₄"], "bonds_to_the_centre": [{"donor": "carboxyl O of C₂HO₄", "B3LYP-D4_lengths_Å": [2.054], "ωB97M-V_bond_orders": [0.48]}, {"donor": "carboxyl O of C₂H₂O₄", "B3LYP-D4_lengths_Å": [2.382], "ωB97M-V_bond_orders": [0.18]}, {"donor": "O", "B3LYP-D4_lengths_Å": [1.718, 1.754], "ωB97M-V_bond_orders": [1.77, 1.54]}, {"donor": "OH", "B3LYP-D4_lengths_Å": [1.895], "ωB97M-V_bond_orders": [0.88]}, {"donor": "H₂O", "B3LYP-D4_lengths_Å": [2.225], "ωB97M-V_bond_orders": [0.29]}], "ωB97M-V_charges_e": {"W": 2.07, "C₂H₂O₄": 0.03, "C₂HO₄": -0.56, "H₂O": 0.13, "O, on average": -0.66, "OH": -0.35}, "the_ligands'_movable_protons_are_on": {"carboxyl O": 3}, "most_positive_proton": {"on": "O", "ωB97M-V_charge_e": 0.447, "B3LYP-D4_bond_length_Å": 0.978}, "ωB97M-V_levels_eV": {"highest filled": -10.821, "lowest empty": -0.292}, "ωB97M-V_dipole_D": 13.54, "ωB97M-V_SMD_solvation_energy_kJ_per_mol": -143.7, "B3LYP-D4_zero_point_energy_kJ_per_mol": 348.6, "symmetry_number": 0.5, "searched": {"relaxations by the learned potential": 308, "constitutions ranked by DFT": 32, "forms that DFT began to relax": 9}, "other_forms": [{"form": "[WO₂(C₂HO₄)(C₂H₂O₄)(OH)]", "spin": "singlet", "shape": "octahedral", "donors": {"carboxyl O of C₂HO₄": 2, "carboxyl O of C₂H₂O₄": 1, "O": 2, "OH": 1}, "the_ligands'_movable_protons_are_on": {"carboxyl O": 3}, "free_energy_above_it_with_no_outer_waters_kJ_per_mol": {"ωB97M-V": -8.9, "PBE0-D3(BJ)": -6.9, "r²SCAN-D4": -3.7, "LC-ωPBE-D3(BJ)": -10.0}}, {"form": "[WO₂(C₂HO₄)₂(H₂O)]", "spin": "singlet", "shape": "octahedral", "donors": {"carboxyl O of C₂HO₄": 3, "H₂O": 1, "O": 2}, "the_ligands'_movable_protons_are_on": {"carboxyl O": 2}, "free_energy_above_it_with_no_outer_waters_kJ_per_mol": {"ωB97M-V": -8.5, "PBE0-D3(BJ)": -5.2, "r²SCAN-D4": -1.2, "LC-ωPBE-D3(BJ)": -9.3}}], "forms_compared_with_outer_waters": {"about": "Each is from its own search, and as DFT left it. Their free energies are by ωB97M-V and the learned potential's vibrations, and are unsure by about 10 kJ/mol. ", "forms": [{"form": "[WO₂(C₂HO₄)(C₂H₂O₄)(OH)(H₂O)]", "spin": "singlet", "shape": "octahedral", "donors": {"carboxyl O of C₂H₂O₄": 1, "carboxyl O of C₂HO₄": 1, "H₂O": 1, "O": 2, "OH": 1}, "the_ligands'_movable_protons_are_on": {"carboxyl O": 3}, "free_energy_kJ_per_mol": 0}, {"form": "[WO₂(C₂HO₄)₂(H₂O)]", "spin": "singlet", "shape": "octahedral", "donors": {"carboxyl O of C₂HO₄": 3, "H₂O": 1, "O": 2}, "the_ligands'_movable_protons_are_on": {"carboxyl O": 2}, "free_energy_kJ_per_mol": 12}]}, "its_clusters_with_outer_waters": [{"hydrogen_bonds_given_to_the_outer_waters": 4, "hydrogen_bonds_taken_from_them": 4, "ωB97M-V_charge_on_them_e": 0.29, "B3LYP-D4_bonds_to_the_centre_Å": {"carboxyl O of C₂HO₄": [2.042], "carboxyl O of C₂H₂O₄": [2.387], "O": [1.722, 1.758], "OH": [1.901], "H₂O": [2.201]}, "ωB97M-V_chemical_potential_less_that_with_no_outer_waters_kJ_per_mol": -16.3}]}, {"species": "C₂H₂O₄", "spin": "singlet", "the_ligands'_movable_protons_are_on": {"carboxyl O": 2}, "most_positive_proton": {"on": "O", "ωB97M-V_charge_e": 0.444, "B3LYP-D4_bond_length_Å": 0.978}, "ωB97M-V_most_negative_donor's_charge_e": -0.55, "ωB97M-V_levels_eV": {"highest filled": -10.83, "lowest empty": 0.26}, "ωB97M-V_dipole_D": 4.28, "ωB97M-V_SMD_solvation_energy_kJ_per_mol": -45.9, "B3LYP-D4_zero_point_energy_kJ_per_mol": 126.8, "symmetry_number": 1, "searched": {"relaxations by the learned potential": 176, "constitutions ranked by DFT": 1, "forms that DFT began to relax": 4}, "its_clusters_with_outer_waters": [{"hydrogen_bonds_given_to_the_outer_waters": 2, "hydrogen_bonds_taken_from_them": 3, "ωB97M-V_charge_on_them_e": 0.19, "ωB97M-V_chemical_potential_less_that_with_no_outer_waters_kJ_per_mol": -1.9}, {"hydrogen_bonds_given_to_the_outer_waters": 2, "hydrogen_bonds_taken_from_them": 2, "ωB97M-V_charge_on_them_e": 0.16, "ωB97M-V_chemical_potential_less_that_with_no_outer_waters_kJ_per_mol": -6.9}, {"hydrogen_bonds_given_to_the_outer_waters": 2, "hydrogen_bonds_taken_from_them": 4, "ωB97M-V_charge_on_them_e": 0.23, "ωB97M-V_chemical_potential_less_that_with_no_outer_waters_kJ_per_mol": -8.8}]}, {"species": "[WO₂(C₂HO₄)₂(C₂H₂O₄)(H₂O)]", "spin": "singlet", "coordination_number": 6, "shape": "distorted octahedral", "opposite_each_other": ["H₂O and O", "O and carboxyl O of C₂H₂O₄", "carboxyl O of C₂HO₄ and carboxyl O of C₂HO₄"], "bonds_to_the_centre": [{"donor": "carboxyl O of C₂HO₄", "B3LYP-D4_lengths_Å": [1.985, 2.003], "ωB97M-V_bond_orders": [0.56, 0.54]}, {"donor": "carboxyl O of C₂H₂O₄", "B3LYP-D4_lengths_Å": [2.267], "ωB97M-V_bond_orders": [0.23]}, {"donor": "O", "B3LYP-D4_lengths_Å": [1.716, 1.72], "ωB97M-V_bond_orders": [1.79, 1.78]}, {"donor": "H₂O", "B3LYP-D4_lengths_Å": [2.277], "ωB97M-V_bond_orders": [0.24]}], "ωB97M-V_charges_e": {"W": 2.05, "C₂HO₄, on average": -0.5, "C₂H₂O₄": 0.01, "O, on average": -0.62, "H₂O": 0.18}, "the_ligands'_movable_protons_are_on": {"carboxyl O": 4}, "most_positive_proton": {"on": "O", "ωB97M-V_charge_e": 0.447, "B3LYP-D4_bond_length_Å": 0.973}, "ωB97M-V_levels_eV": {"highest filled": -10.83, "lowest empty": -0.55}, "ωB97M-V_dipole_D": 7.84, "ωB97M-V_SMD_solvation_energy_kJ_per_mol": -185.9, "B3LYP-D4_zero_point_energy_kJ_per_mol": 411.1, "symmetry_number": 1, "searched": {"relaxations by the learned potential": 396, "constitutions ranked by DFT": 32, "forms that DFT began to relax": 9}, "B3LYP-D4_atoms_Å": "W 0.000 0.000 0.000; O 0.909 0.665 1.635; C 1.284 1.776 2.185; O 1.001 2.912 1.866; C 2.204 1.508 3.402; O 2.523 0.382 3.728; O 2.610 2.576 4.043; O 1.960 -4.717 2.585; C 1.400 -4.069 1.731; O 0.825 -4.596 0.680; C 1.310 -2.525 1.819; O 0.587 -1.937 1.020; O 2.030 -2.026 2.760; O -0.198 -1.170 -1.614; C -0.390 -2.369 -2.034; O -0.287 -3.417 -1.413; C -0.801 -2.438 -3.531; O -1.008 -3.666 -3.970; O -0.920 -1.458 -4.226; O -1.579 -0.220 0.645; O 2.164 -0.328 -0.629; O -0.095 1.507 -0.815; H 2.249 3.385 3.624; H 0.422 -3.941 0.040; H 2.014 -1.029 2.885; H -0.856 -4.309 -3.247; H 2.853 -0.074 0.010; H 2.401 -1.217 -0.945", "its_clusters_with_outer_waters": [{"hydrogen_bonds_given_to_the_outer_waters": 4, "hydrogen_bonds_taken_from_them": 4, "ωB97M-V_charge_on_them_e": 0.42, "B3LYP-D4_bonds_to_the_centre_Å": {"carboxyl O of C₂HO₄": [1.996, 2.004], "carboxyl O of C₂H₂O₄": [2.338], "O": [1.716, 1.73], "H₂O": [2.147]}, "ωB97M-V_chemical_potential_less_that_with_no_outer_waters_kJ_per_mol": -41.0}], "the_first_cluster's_B3LYP-D4_atoms_Å": "W 0.000 0.000 0.000; O 0.506 1.322 1.407; C 1.216 2.403 1.495; O 1.472 3.181 0.596; C 1.739 2.600 2.945; O 1.495 1.744 3.791; O 2.422 3.660 3.221; O -0.134 -3.164 4.690; C -0.139 -2.904 3.506; O -0.545 -3.744 2.587; C 0.342 -1.537 2.971; O 0.558 -1.420 1.772; O 0.452 -0.636 3.883; O 0.178 -1.666 -1.100; C -0.162 -2.915 -1.044; O -0.549 -3.536 -0.065; C -0.105 -3.610 -2.417; O 0.885 -4.411 -2.648; O -1.014 -3.395 -3.210; O -1.602 -0.286 0.586; O 2.138 -0.186 -0.076; O -0.240 1.091 -1.303; H 2.616 4.322 2.452; H -0.489 -3.407 1.646; H 0.801 0.266 3.583; H 1.708 -4.312 -1.959; H 2.795 0.300 0.520; H 2.636 -0.706 -0.776; O 2.414 -2.321 5.871; H 2.585 -1.356 5.814; H 1.469 -2.431 5.664; O 3.361 -1.467 -1.994; H 4.299 -1.236 -2.076; H 2.885 -0.952 -2.712; O 3.214 0.369 5.538; H 2.608 0.995 5.088; H 3.583 0.855 6.292; O -0.611 -0.617 -4.144; H -0.790 -0.617 -5.096; H -0.836 -1.520 -3.851; O 2.046 0.122 -3.667; H 1.101 -0.126 -3.794; H 2.046 0.948 -3.133; O 2.330 2.520 -2.183; H 1.945 2.606 -1.290; H 3.272 2.712 -2.063; O 2.527 -4.427 1.422; H 1.590 -4.552 1.632; H 2.875 -3.825 2.130; O 3.744 1.139 1.450; H 4.191 0.596 2.150; H 4.452 1.590 0.966; O 4.769 -0.386 3.419; H 4.320 -0.084 4.248; H 5.720 -0.335 3.597; O 2.856 -4.049 -1.213; H 3.078 -3.114 -1.437; H 2.731 -4.105 -0.226; O 3.590 -2.925 3.407; H 4.053 -2.069 3.277; H 3.140 -2.813 4.276; O 2.987 5.411 1.452; H 2.686 4.984 0.632; H 3.947 5.515 1.353"}], "run_times": ["a search by a learned potential (OrbMol-v2, with a cheap continuum), with single points and forces by B3LYP-D4 in C-PCM water in PySCF, 2 runs (26 to 34 atoms): 1,043 to 2,342 s each on 16 vCPUs (AMD EPYC).", "relaxation of the likeliest forms by B3LYP-D4 in C-PCM water, in PySCF, 2 runs (23 to 28 atoms): 639 to 1,907 s each on 16 vCPUs (AMD EPYC).", "a search by a learned potential (OrbMol-v2, with a cheap continuum), with single points by B3LYP-D4 in C-PCM water in PySCF, 2 runs (3 to 8 atoms): 18 to 63 s each on 8 vCPUs (AMD EPYC).", "relaxation of the likeliest forms by B3LYP-D4 in C-PCM water, in PySCF, 2 runs (3 to 8 atoms): 17 to 76 s each on 4 vCPUs (AMD EPYC).", "vibrations by B3LYP-D4 in C-PCM water, in PySCF, 2 runs (3 to 8 atoms): 5 to 92 s each on 4 vCPUs (AMD EPYC).", "def2-TZVPD single points in PySCF, in four functionals in SMD water, and in ωB97M-V also in C-PCM and a vacuum, 5 runs (3 to 8 atoms): 11 to 210 s each on 4 vCPUs (AMD EPYC).", "def2-TZVPD single points in PySCF, in four functionals in SMD water, and in ωB97M-V also in C-PCM and a vacuum, 4 runs (20 to 23 atoms): 727 to 1,044 s each on 8 vCPUs (AMD EPYC).", "vibrations by B3LYP-D4 in C-PCM water, in PySCF, 3 runs (20 to 23 atoms): 678 to 1,071 s each on 16 vCPUs (AMD EPYC).", "a search for forms with more bound waters by a learned potential (OrbMol-v2, with a cheap continuum), with single points by B3LYP-D4 in C-PCM water in PySCF (23 atoms): 102 s on 8 vCPUs (AMD EPYC).", "a search of outer waters by a learned potential (OrbMol-v2, with a cheap continuum), 7 runs (44 to 64 atoms): 692 to 2,170 s each on 32 vCPUs (AMD EPYC, Intel Xeon).", "relaxation with outer waters by B3LYP-D4 in C-PCM water, in PySCF, 8 runs (56 to 64 atoms): 643 to 1,968 s each on 32 vCPUs (AMD EPYC, Intel Xeon).", "a search of outer waters by a learned potential (OrbMol-v2, with a cheap continuum), with a closed-shell stand-in for the centre, 4 runs (56 to 64 atoms): 740 to 1,987 s each on 32 vCPUs (AMD EPYC, Intel Xeon).", "def2-TZVPD single points in PySCF, in three functionals in SMD water, 2 runs (56 to 59 atoms): 1,261 to 1,896 s each on 32 vCPUs (AMD EPYC).", "vibrations with outer waters by B3LYP-D4 in C-PCM water, in PySCF, 12 runs (44 to 64 atoms): 1,257 to 6,231 s each on 32 vCPUs (AMD EPYC, Intel Xeon).", "relaxation with outer waters by B3LYP-D4 in C-PCM water, in PySCF, 3 runs (44 atoms): 292 to 1,184 s each on 16 vCPUs (AMD EPYC, Intel Xeon).", "def2-TZVPD single points in PySCF, in three functionals in SMD water, 3 runs (44 atoms): 649 to 722 s each on 16 vCPUs (AMD EPYC, Intel Xeon).", "def2-TZVPD single points in PySCF, in four functionals in SMD water, and in ωB97M-V also in C-PCM and a vacuum, 3 runs (28 atoms): 962 to 1,273 s each on 16 vCPUs (AMD EPYC, Intel Xeon).", "vibrations by B3LYP-D4 in C-PCM water, in PySCF (28 atoms): 1,271 s on 32 vCPUs (AMD EPYC).", "a search for forms with more bound waters by a learned potential (OrbMol-v2, with a cheap continuum), with single points by B3LYP-D4 in C-PCM water in PySCF (31 atoms): 219 s on 16 vCPUs (AMD EPYC).", "def2-TZVPD single points in PySCF, in three functionals in SMD water (64 atoms): 2,378 s on 60 vCPUs (Intel Xeon)."]}